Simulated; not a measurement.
{"formula": "Y5IrTe4", "space_group": "I4/mmm", "property": "relaxed structure and formation energy", "method": {"name": "r²SCAN+rVV10", "program": "our DFT code"}, "notes": ["A learned potential took the relaxation's first steps, and DFT finished it. No distortion of lower symmetry was looked for, except any that an order of spins or orbitals brings, so the crystal may be unstable against one.", "The values with spin–orbit coupling rest on a further run, with no atom moved. All the others leave it out. In our tests on six compounds, our DFT code and VASP differed by 0.01 eV per atom on average in the coupling's effect on the formation energy.", "The hull is built from a list of measured and predicted phases of these elements, in the same method. Most of those were relaxed by a learned potential and then loosely by DFT, which in a few left the potential's cell as it was.", "In our tests the cohesive energies of 22 transition metals missed by 0.4 eV per atom on average, and a compound carries its elements' errors in proportion.", "The states at the Fermi level are averaged over about 0.1 eV.", "A label such as Y1 counts that element's sites, in the structure's order.", "The formation energy is relative to hcp Y (ferromagnetic in r²SCAN+rVV10, unlike the real metal; the moments lower that metal by about 40 meV per Y atom), fcc Ir and trigonal Te.", "Our list of phases has no other structure of this formula, so none was compared."], "values": {"formation_energy_eV_per_atom": -1.407, "energy_above_hull_meV_per_atom": 94, "cohesive_energy_eV_per_atom": 5.34, "band_gap_eV": 0.0, "states_at_fermi_level_per_eV_per_atom": 0.51, "unenhanced_sommerfeld_coefficient_mJ_per_K2_per_mol_of_atoms": 1.21, "density_g_per_cm3": 6.81, "volume_Å3_per_atom": 27.95, "magnetic_order": "none", "formation_energy_with_spin_orbit_eV_per_atom": -1.393, "band_gap_with_spin_orbit_eV": 0.0, "states_at_fermi_level_with_spin_orbit_per_eV_per_atom": 0.5, "dimensions_of_bonding": 3, "is_polar": false, "nearest_neighbours_Å": {"Y–Ir": 2.56, "Y–Te": 3.06}, "neighbours": {"Y1": "4 Ir at 3.00 Å and 2 Te at 3.25 Å", "Y2": "6 Te (4 at 3.06, 1 at 3.08 and 1 at 3.27 Å) [YTe₆ octahedron, angles 79 to 101°]", "Y3": "1 Ir at 2.56 Å and 5 Te (4 at 3.08 and 1 at 3.36 Å)", "Ir": "6 Y (2 at 2.56 and 4 at 3.00 Å, the nearest two 180° apart) [octahedron, uneven bonds]", "Te1": "6 Y (4 at 3.08, 1 at 3.25 and 1 at 3.27 Å)", "Te2": "6 Y (4 at 3.06, 1 at 3.08 and 1 at 3.36 Å)"}, "shortest_distances_of_other_pairs_Å": {"Y–Y": 3.89}, "lowest_mixture_of_other_formulas": [{"formula": "Y6IrTe5", "space_group": "C2/m", "share_of_atoms": 0.96, "formation_energy_eV_per_atom": -1.528, "structure_is_by_analogy": true}, {"formula": "YIr", "space_group": "Pm-3m", "share_of_atoms": 0.04, "formation_energy_eV_per_atom": -0.84, "structure_is_from": "the Materials Project"}], "energy_above_that_mixture_meV_per_atom": 94}, "structure": {"cell": {"a": 4.244, "c": 31.032}, "sites": [["Y", "2a", 0, 0, 0], ["Y", "4e", 0, 0, 0.2101], ["Y", "4e", 0, 0, 0.4175], ["Ir", "2b", 0, 0, 0.5], ["Te", "4e", 0, 0, 0.1048], ["Te", "4e", 0, 0, 0.3094]], "relaxed_in": "r²SCAN+rVV10", "before_relaxation": {"source": "a calculated one from the Alexandria database", "space_group": "I4/mmm", "cell": {"a": 4.253, "c": 31.399}, "sites": [["Y", "2a", 0, 0, 0], ["Y", "4e", 0, 0, 0.2108], ["Y", "4e", 0, 0, 0.4165], ["Ir", "2b", 0, 0, 0.5], ["Te", "4e", 0, 0, 0.1057], ["Te", "4e", 0, 0, 0.3096]]}}, "notes_on_the_results": {"notes": ["Through its 2 Te, Y1 shares corners with 10 Y (Y–Te–Y 77 to 180°). Through its 6 Te, Y2 shares edges with 12 Y, and corners with 6 Y (Y–Te–Y 157 to 180°). Through its 5 Te, Y3 shares edges with 8 Y, and corners with 9 Y (Y–Te–Y 77 to 180°). That count leaves out Ir.", "No lower state came from starting with parallel or opposed spins. The first, coarse run had moments, which died in the relaxation."], "on_the_method": {"known_error": "On compounds with a large volume per atom in our tests, it missed measured formation enthalpies by 0.06 eV per atom and volumes by 1.7% on average. Its competing phases and elements may have used any of our builds. Put on one zero, their energies agreed within 0.13 meV per atom in nine of ten, but about one magnetic run in fifty ended in another state."}}, "run_times": {"relaxation_and_ground_state": ["The learned potential PET-MAD, first guess at the structure, which DFT may not use (10 atoms): 10 s on 4 vCPUs (Intel Xeon).", "Our DFT code, r²SCAN+rVV10 single point, 9 runs (10 atoms): from 11 s (200 k-points, light settings) to 25 s (144 k-points, spin-polarised, light settings) on 4 vCPUs (AMD EPYC), summing to 2.5 min.", "Our DFT code, r²SCAN+rVV10 single point, 3 runs (20 atoms, spin-polarised, light settings): from 18 s (72 k-points) to 27 s (100 k-points) on 16 vCPUs (AMD EPYC), summing to 70 s.", "Our DFT code, r²SCAN+rVV10 relaxation, 3 runs (10 atoms, 5 steps): from 15 s (144 k-points, spin-polarised) to 16 s (324 k-points) on 16 vCPUs (AMD EPYC), summing to 47 s.", "Our DFT code, r²SCAN+rVV10 single point with band energies (10 atoms, 243 k-points, bands at 106 k-points): 14 s on 16 vCPUs (AMD EPYC).", "Our DFT code, r²SCAN+rVV10 single point with density of states (10 atoms, 81 k-points, 648-point k-mesh for the density of states): 10 s on 16 vCPUs (AMD EPYC).", "Our DFT code, r²SCAN+rVV10+SOC single point with density of states (10 atoms, 81 k-points, 648-point k-mesh for the density of states): 25 s on 16 vCPUs (AMD EPYC).", "Together these used 55 vCPU-minutes."]}}